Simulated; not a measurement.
{"formula": "AgCu2TaS4", "space_group": "I-42m", "property": "band gap", "method": {"name": "HSE06, without phonons or spin–orbit coupling, but for the values that name the coupling", "program": "dft", "known_error": "In our tests on nine compounds of Cu with an early transition metal, HSE06 was usually too wide, by 0.3 eV on average, and in two such oxides of Ag it was within 0.25."}, "notes": ["The change that spin–orbit coupling makes to the gap is from HSE06 made self-consistent with it.", "Coordinates of k are in the reciprocal axes of the conventional cell."], "structure": {"cell": {"a": 5.538, "c": 10.499}, "sites": [["Ag", "2a", 0, 0, 0], ["Cu", "4d", 0, 0.5, 0.25], ["Ta", "2b", 0, 0, 0.5], ["S", "8i", 0.2318, 0.2318, 0.3657]], "relaxed_in": "r²SCAN", "starting_structure": "a calculated one from the Alexandria database"}, "values": {"band_gap_eV": 1.5, "gap_type": "indirect", "valence_top_at": "zone-boundary point k = (0.5, 0.5, 0)", "conduction_bottom_at": "zone-boundary point k = (0, 0, 1)", "least_direct_gap_eV": 1.73, "least_direct_gap_at": "zone-boundary point k = (0, 0, 1)", "band_gap_with_spin_orbit_eV": 1.49, "least_direct_gap_with_spin_orbit_eV": 1.69}, "ground_state": {"method": "r²SCAN", "program": "dft", "energy_above_hull_meV_per_atom": 48, "band_gap_eV": 0.77, "band_gap_with_spin_orbit_eV": 0.76, "magnetic_order": "none"}, "run_times": {"this_property": ["HSE06 single point with band energies, 2 runs (8 atoms): 9 s (3×3×3 k-mesh, bands at 2 k-points) and 26 s (5×5×5 k-mesh, bands at 4 k-points) on 16 vCPUs (AMD EPYC).", "HSE06+SOC single point with band energies (8 atoms, 3×3×3 k-mesh, bands at 2 k-points): 54 s on 16 vCPUs (AMD EPYC).", "Together these used 24 vCPU-minutes."]}}